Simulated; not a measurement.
{"formula": "TiNiSn", "space_group": "F-43m", "property": "the elastic constants, and the bulk, shear and Young's moduli", "method": {"name": "small strains, starting from the crystal as relaxed in vdW-DF3-opt2", "program": "VASP 6.6.1", "run_in": "vdW-DF3-opt2", "as_run": ["VASP strained the relaxed crystal, in vdW-DF3-opt2."], "in_general": "The cell is strained slightly along each independent direction, its atoms are relaxed, and the elastic constants are read from the stresses, in the ground state's own method and magnetic order. The moduli are Hill's means for a dense polycrystal at 0 K. They say how a perfect crystal gives at first, and nothing of when it yields or breaks. Our DFT code, VASP or ABINIT gives the forces and stresses, and our own scripts fit the constants to them. Outside our DFT code they also relax the atoms, and they correct VASP's stress for its cutoff."}, "notes": ["VASP strained the relaxed crystal, in vdW-DF3-opt2."], "values": {"bulk_modulus_in_GPa": 132, "shear_modulus_in_GPa": 70, "Young's_modulus_in_GPa": 179}, "structure": {"cell": {"a": 5.906}, "sites": [["Ti", "4a", 0, 0, 0], ["Ni", "4c", 0.25, 0.25, 0.25], ["Sn", "4b", 0.5, 0.5, 0.5]], "relaxed_in": "vdW-DF3-opt2", "starting_structure": "a calculated one from the Materials Project"}, "notes_on_the_results": {"notes": ["Elastic constants in GPa (atoms relaxed under strains of about 1%): C₁₁ = 231, C₁₂ = 81.9, C₄₄ = 67.3.", "A polycrystal, by Hill's mean: bulk modulus 132 GPa, shear modulus 70.1 GPa, Young's modulus 179 GPa, Poisson's ratio 0.27."]}, "run_times": {"this_calculation": ["The learned potential PET-OMat, finite-difference Hessian to precondition DFT's relaxation, 2 runs (3 atoms): 9 to 11 s each on 4 vCPUs (AMD EPYC).", "VASP, vdW-DF3-opt2 relaxation in a fixed cell for the elastic constants, 2 runs (3 atoms, 18×18×18 k-mesh): 6.3 min (2 steps) and 7.5 min (3 steps) on 16 vCPUs.", "Together these used 3.7 vCPU-hours."]}}